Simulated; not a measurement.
{"formula": "Ir3Si", "space_group": "I4/mcm", "property": "a calculation that gave no result", "of": {"calculation": "a search for hops in a learned potential", "settings": {"ion": "Ir", "by": "vacancy"}}, "method": {"name": "a search for hops in a learned potential, for the crystal as relaxed in r²SCAN", "program": "UPET 0.3.1, and the DFT code"}, "structure": {"cell": {"a": 5.244, "c": 7.978}, "sites": [["Ir", "4a", 0, 0, 0.25], ["Ir", "8h", 0.184, 0.684, 0], ["Si", "4b", 0, 0.5, 0.25]], "relaxed_in": "r²SCAN", "starting_structure": "a calculated one from the Materials Project"}, "ground_state": {"method": "r²SCAN", "program": "dft", "energy_above_hull_meV_per_atom": 29, "magnetic_order": "none"}, "notes_on_the_results": {"notes": ["No barrier is given for Ir by vacancies, since the lowest path that was found between Ir's own sites needs a hop of 2.77 Å, while Si's lie 2.42 Å from them, so that a cycle of jumps through those, which isn't tried, may be lower. So DFT had no sound path to calculate. The search ran in the learned potential PET-MAD, in a supercell of 64 atoms that repeats every 10.5 Å, with the crystal's lattice held. The vacancy and its saddles were then relaxed again in a cell of 320 atoms (16.0 Å), whose energies are given. The vacancy is lowest at Ir1. It is 0.27 eV higher at Ir2. Energies are counted from the vacancy's lowest form. The vacancy's lowest hops are one from Ir1 to Ir2, of 2.77 Å, with its saddle at 2.06 eV; one from Ir2 to Ir2, of 2.71 Å in the ab plane, at 2.58 eV. Of 6 candidate hops, 2 were followed to a saddle. As the potential relaxes them, without DFT, the hops that it followed to a saddle cross the crystal in all three directions at 2.06 eV, which fails a check and may be far off. That figure doesn't count as a value. Every barrier, place, length and energy here, but the perfect crystal's, comes from structures that the learned potential relaxed and DFT didn't. Within one search, any second potential only recalculates the energies, with no atom moved, and its figures aren't given here."]}, "run_times": {"this_calculation": ["The learned potential PET-MAD, relaxations and nudged elastic bands for a vacancy's hops, then single points of the smaller cell in PET-OMat (63 atoms, at least 2 paths, minima and saddles relaxed again with 319 atoms): 3.6 min on 16 vCPUs (AMD EPYC)."]}}